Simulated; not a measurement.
{"material": "amorphous SiO₂/largely crystalline HfO₂ with an oxide layer of 75% Yb and 25% Sr", "family": "dipole layers between amorphous silica and largely crystalline hafnia", "design": {"dopant": "Yb", "codopant": "Sr", "share": 25}, "added_cations_1e14_per_cm2": {"Sr": 1.81, "Yb": 5.44}, "method": "Learned potentials made this structure. NEP89 quenched the two films, and PET-MAD relaxed them, and then, with every mass set to 25 u, melted the middle of the stack at 5000 K, held it at 3200 K for 4.5 ps, cooled it to 1400 K in 9 ps and then to 100 K, and relaxed it. r²SCAN in VASP at 420 eV (PAW, Γ point, dipole correction) then relaxed it for up to 12 steps, towards 0.12 eV/Å. Atoms tagged 0 stayed where the potentials put them, and those tagged 2 moved as one body. A threshold shift is the vacuum step of a blank, which is the same stack with a layer of HfO₂, less this stack's. The learned potential is poor for open 4f shells, so it melted Lu in place of Yb, and only the DFT relaxation tells the two apart. There Yb is trivalent, with its 4f electrons held in the core, so their levels are left out of the gap. Our DFT code has no PAW file of Eu, Gd or Yb with 4f in the core, so VASP calculated these cells. The undoped ones are our DFT code's.", "check_against_measurements": "This method missed its check: for six elements, differences between mean shifts were 0.32 V off, where 0.25 was allowed and predicting no change gives 0.44. That supports a large change's direction, and not its size. The other quantities are unchecked. Measured with Sr alone, in other stacks: the most negative of five caps of unknown dose (Kirsch et al., Applied Physics Letters, 2008), whose shifts were 0.25 to 0.6 V in size (Sivasubramani et al., VLSI Symposium 2007). No measured shift was compared for Yb.", "limits": "There is no silicon channel, gate metal or fixed charge, and the layer was put at the interface by hand. The potentials have no explicit long-range electrostatics. PET-MAD's energies favour large dipoles more than r²SCAN's do, so it probably exaggerates differences between layers. The slab's free faces can set its gap. The melt's height is fixed by an assumed volume for each oxide, which the added thickness mostly repeats.", "note": "This is one small glass. Its step scatters from glass to glass by 0.6 to 1.2 V, depending on the layer, so only the mean of many is a prediction. A state's shares are of its weight inside VASP's PAW spheres, and another division would give other shares.", "zero_of_the_shifts": "The blank only adds HfO₂ to HfO₂, which should shift nothing, yet its vacuum step lies 0.26 ± 0.05 V from that of the stack with no layer, for an unknown cause. So the zero of these shifts is unsure by about that much, and those from the blank were mostly more negative than the measured ones.", "threshold_shift_of_all_cells_V": {"mean": -0.468, "standard_error": 0.078, "cells": 127, "mean_from_the_stack_with_no_layer": -0.205}, "r2SCAN": {"vacuum_step_hafnia_less_silica_eV": -0.798, "slab_gap_eV": 4.228, "highest_filled_state_shares": {"Si": 0.0, "O": 0.9, "Hf": 0.06, "Yb": 0.04, "Sr": 0.0}, "lowest_empty_state_shares": {"Si": 0.0, "O": 0.22, "Hf": 0.71, "Yb": 0.06, "Sr": 0.01}, "threshold_shift_V": -0.818, "largest_force_left_eV_per_angstrom": 0.239, "dopants": {"Sr": {"effective_coordination_number": 4.71, "oxygen_bond_angstrom": 2.574, "share_of_its_oxygens_on_Si": 0.56, "share_of_its_oxygens_on_Hf": 0.44}, "Yb": {"effective_coordination_number": 5.29, "oxygen_bond_angstrom": 2.213, "share_of_its_oxygens_on_Si": 0.38, "share_of_its_oxygens_on_Hf": 0.62}}, "Si_O_Si_bridges": 42, "oxygens_on_one_Si": 12, "O_O_bonds": 0}, "structure_from_the_learned_potentials": {"cell_angstrom": [10.5, 10.5, 29.0], "elements": "Si O Si O O O O O O Si O O O O Si Si O Si O Si O O O O Si O Si Si O O Si O O Si Si Si O O O Si O Si O O O Si Si Si Si O O O O O O O O O O O Si Si O O Si O O Si O O O O Hf O O O O O O O O O O O Hf Hf Hf O Hf O O O O O Hf Hf O O Hf O Hf O O O Hf O O O O Hf Hf O O Hf O O O O Hf Hf O O Hf Hf O O Hf O O Hf O O O Hf Hf O O O Hf O Hf O Hf O O Yb O O O O O Yb O Yb O O O Yb Sr Yb O Yb Sr", "tags": "1110101011001010111000011000011000001001101011011110011011100010000111001111212221121112122211122121222212112221222121112112111221111221122122221111111111111111111", "positions_angstrom": [[6.107, 9.908, 10.944], [10.331, 1.146, 10.32], [2.561, 8.398, 11.796], [9.895, 1.526, 6.207], [6.154, 3.405, 12.506], [2.95, 8.216, 5.485], [3.661, 7.632, 12.643], [3.954, 6.67, 8.91], [8.32, 1.803, 12.087], [9.871, 1.365, 11.879], [7.539, 0.433, 5.438], [5.524, 9.154, 5.41], [1.263, 7.359, 11.821], [8.316, 4.594, 7.851], [6.596, 10.206, 15.791], [4.426, 3.384, 8.733], [3.63, 2.222, 12.739], [7.241, 4.384, 9.045], [2.314, 1.926, 10.499], [0.412, 2.685, 6.75], [1.203, 8.597, 7.396], [1.874, 0.763, 8.374], [1.94, 2.366, 6.334], [7.3, 5.66, 10.097], [8.384, 5.84, 11.325], [10.326, 4.081, 6.185], [7.068, 9.426, 5.88], [8.041, 10.284, 8.48], [0.317, 2.795, 8.379], [5.448, 8.595, 10.136], [0.71, 9.978, 13.602], [9.375, 7.399, 7.43], [2.1, 6.208, 6.979], [9.219, 7.242, 5.813], [4.06, 9.236, 6.14], [2.875, 1.327, 7.184], [0.341, 2.387, 12.581], [3.12, 4.274, 8.404], [8.546, 5.795, 5.488], [7.537, 3.167, 11.754], [6.686, 9.552, 12.386], [1.636, 7.568, 6.206], [1.085, 4.693, 14.171], [5.764, 4.244, 8.38], [7.536, 3.193, 10.112], [3.837, 1.858, 11.162], [8.265, 1.59, 6.316], [4.159, 8.28, 9.2], [0.562, 6.826, 10.48], [4.55, 3.066, 10.31], [7.412, 10.268, 9.967], [0.289, 7.352, 5.28], [3.415, 0.221, 6.141], [9.885, 5.82, 10.811], [2.91, 8.709, 10.21], [9.588, 9.929, 8.144], [8.412, 4.498, 12.306], [4.864, 0.556, 10.974], [9.903, 10.364, 12.617], [7.849, 1.303, 7.894], [10.303, 8.498, 8.194], [2.657, 5.803, 8.454], [1.531, 5.962, 9.559], [7.112, 9.356, 7.512], [8.732, 4.411, 6.307], [4.313, 8.902, 7.691], [8.168, 8.371, 5.279], [1.07, 1.711, 9.432], [1.979, 9.699, 12.606], [10.461, 8.118, 9.736], [4.19, 2.051, 7.83], [7.878, 3.098, 5.814], [7.785, 2.291, 16.53], [2.255, 8.959, 16.115], [4.899, 4.349, 17.921], [9.351, 1.139, 17.392], [0.735, 4.203, 23.72], [8.62, 6.589, 14.645], [4.237, 4.203, 23.72], [0.736, 9.452, 23.721], [9.488, 1.794, 21.711], [7.557, 3.093, 18.373], [1.626, 1.153, 17.989], [7.736, 9.451, 23.72], [9.532, 1.451, 19.355], [5.472, 5.477, 16.399], [5.86, 0.306, 19.143], [4.238, 9.452, 23.72], [2.431, 10.378, 19.383], [5.987, 9.769, 21.901], [5.985, 1.796, 21.711], [9.488, 9.768, 21.9], [10.076, 8.76, 17.814], [5.266, 9.324, 15.628], [9.692, 4.854, 14.647], [2.486, 8.301, 23.291], [4.233, 7.011, 23.658], [7.3, 5.431, 20.057], [9.488, 3.052, 23.293], [10.209, 5.533, 16.477], [4.237, 5.636, 22.19], [7.739, 4.202, 23.721], [7.739, 7.01, 23.661], [4.238, 1.762, 23.668], [9.838, 7.964, 19.648], [2.486, 4.521, 21.902], [4.169, 0.115, 20.238], [0.89, 6.292, 19.826], [9.488, 4.516, 21.898], [5.987, 3.051, 23.294], [9.488, 8.301, 23.292], [7.729, 0.676, 19.986], [0.737, 7.01, 23.665], [4.238, 0.39, 22.195], [2.481, 7.047, 21.707], [4.678, 5.506, 14.595], [0.738, 1.761, 23.666], [6.476, 3.773, 15.824], [3.95, 8.892, 17.058], [2.881, 6.396, 19.021], [2.489, 1.799, 21.713], [6.766, 6.696, 17.395], [6.44, 7.209, 19.498], [2.487, 3.053, 23.295], [0.465, 0.063, 20.05], [2.531, 8.472, 18.869], [0.105, 4.953, 18.408], [5.988, 4.519, 21.903], [5.988, 7.045, 21.709], [6.09, 3.86, 19.443], [10.196, 3.279, 19.268], [9.139, 3.13, 15.365], [4.504, 5.864, 20.01], [7.738, 0.386, 22.193], [0.736, 5.638, 22.191], [5.041, 2.182, 19.118], [3.924, 0.265, 17.804], [7.737, 1.76, 23.663], [0.738, 0.389, 22.194], [2.123, 4.694, 18.172], [7.739, 5.636, 22.191], [9.49, 7.044, 21.709], [5.987, 8.302, 23.291], [2.488, 9.773, 21.904], [6.651, 1.165, 14.999], [1.868, 2.648, 13.978], [7.934, 8.387, 19.849], [7.86, 7.096, 12.118], [6.734, 0.406, 17.287], [7.873, 9.246, 15.474], [3.462, 2.694, 15.571], [8.398, 8.672, 13.44], [5.405, 8.781, 18.748], [8.757, 7.35, 16.648], [0.04, 8.764, 14.427], [9.205, 6.433, 18.63], [1.058, 0.691, 14.629], [5.245, 2.746, 14.317], [2.405, 6.776, 14.707], [0.576, 10.279, 16.585], [3.848, 6.768, 17.186], [3.361, 2.564, 17.651], [5.469, 6.185, 12.365]]}, "structure_after_r2SCAN": {"cell_angstrom": [10.5, 10.5, 29.0], "elements": "Si O Si O O O O O O Si O O O O Si Si O Si O Si O O O O Si O Si Si O O Si O O Si Si Si O O O Si O Si O O O Si Si Si Si O O O O O O O O O O O Si Si O O Si O O Si O O O O Hf O O O O O O O O O O O Hf Hf Hf O Hf O O O O O Hf Hf O O Hf O Hf O O O Hf O O O O Hf Hf O O Hf O O O O Hf Hf O O Hf Hf O O Hf O O Hf O O O Hf Hf O O O Hf O Hf O Hf O O Yb O O O O O Yb O Yb O O O Yb Sr Yb O Yb Sr", "tags": "1110101011001010111000011000011000001001101011011110011011100010000111001111212221121112122211122121222212112221222121112112111221111221122122221111111111111111111", "positions_angstrom": [[6.074, 9.91, 10.918], [10.284, 1.131, 10.255], [2.539, 8.405, 11.759], [9.895, 1.526, 6.207], [6.119, 3.491, 12.436], [2.95, 8.216, 5.485], [3.634, 7.671, 12.636], [3.954, 6.67, 8.91], [8.258, 1.833, 12.052], [9.805, 1.403, 11.796], [7.539, 0.433, 5.438], [5.524, 9.154, 5.41], [1.252, 7.34, 11.811], [8.316, 4.594, 7.851], [6.519, 10.239, 15.508], [4.426, 3.384, 8.733], [3.604, 2.236, 12.703], [7.234, 4.38, 9.018], [2.285, 1.912, 10.497], [0.412, 2.685, 6.75], [1.203, 8.597, 7.396], [1.874, 0.763, 8.374], [1.94, 2.366, 6.334], [7.277, 5.673, 10.022], [8.387, 5.868, 11.207], [10.326, 4.081, 6.185], [7.068, 9.426, 5.88], [8.041, 10.284, 8.48], [0.317, 2.795, 8.379], [5.437, 8.586, 10.122], [0.677, 10.01, 13.483], [9.375, 7.399, 7.43], [2.1, 6.208, 6.979], [9.219, 7.242, 5.813], [4.06, 9.236, 6.14], [2.875, 1.327, 7.184], [0.266, 2.464, 12.452], [3.12, 4.274, 8.404], [8.546, 5.795, 5.488], [7.5, 3.208, 11.717], [6.624, 9.528, 12.362], [1.636, 7.568, 6.206], [0.997, 4.7, 13.961], [5.764, 4.244, 8.38], [7.544, 3.202, 10.081], [3.813, 1.844, 11.138], [8.265, 1.59, 6.316], [4.15, 8.273, 9.189], [0.557, 6.799, 10.467], [4.535, 3.045, 10.297], [7.39, 10.271, 9.959], [0.289, 7.352, 5.28], [3.415, 0.221, 6.141], [9.897, 5.75, 10.729], [2.889, 8.703, 10.174], [9.588, 9.929, 8.144], [8.368, 4.565, 12.255], [4.828, 0.542, 10.937], [9.865, 10.404, 12.514], [7.849, 1.303, 7.894], [10.303, 8.498, 8.194], [2.657, 5.803, 8.454], [1.544, 5.955, 9.561], [7.112, 9.356, 7.512], [8.732, 4.411, 6.307], [4.313, 8.902, 7.691], [8.168, 8.371, 5.279], [1.053, 1.706, 9.422], [1.935, 9.737, 12.487], [10.46, 8.101, 9.732], [4.19, 2.051, 7.83], [7.878, 3.098, 5.814], [7.729, 2.272, 16.328], [2.17, 8.986, 15.851], [4.955, 4.46, 18.052], [9.337, 1.191, 17.133], [0.629, 4.366, 23.392], [8.56, 6.618, 14.358], [4.131, 4.366, 23.392], [0.63, 9.615, 23.393], [9.382, 1.957, 21.383], [7.748, 3.004, 18.277], [1.622, 1.215, 17.692], [7.63, 9.614, 23.392], [9.395, 1.633, 19.079], [5.321, 5.438, 16.356], [5.822, 0.178, 18.851], [4.132, 9.615, 23.392], [2.346, 10.46, 19.116], [5.881, 9.932, 21.573], [5.879, 1.959, 21.383], [9.382, 9.932, 21.572], [9.943, 8.782, 17.542], [5.173, 9.382, 15.335], [9.6, 4.872, 14.386], [2.38, 8.464, 22.963], [4.127, 7.174, 23.33], [7.184, 5.447, 19.749], [9.382, 3.215, 22.965], [10.145, 5.577, 16.194], [4.131, 5.8, 21.862], [7.633, 4.365, 23.393], [7.633, 7.173, 23.333], [4.132, 1.925, 23.339], [9.609, 7.974, 19.336], [2.38, 4.684, 21.574], [4.091, 0.308, 19.92], [0.737, 6.384, 19.562], [9.382, 4.679, 21.57], [5.881, 3.214, 22.966], [9.382, 8.464, 22.964], [7.625, 0.723, 19.735], [0.631, 7.173, 23.337], [4.132, 0.553, 21.867], [2.375, 7.21, 21.379], [4.68, 5.316, 14.469], [0.632, 1.924, 23.338], [6.354, 3.728, 15.89], [3.866, 8.941, 16.756], [2.71, 6.565, 18.79], [2.383, 1.962, 21.384], [6.651, 6.722, 17.072], [6.228, 7.146, 19.175], [2.381, 3.216, 22.967], [0.396, 0.285, 19.758], [2.383, 8.578, 18.565], [0.053, 5.025, 18.119], [5.882, 4.682, 21.574], [5.882, 7.208, 21.381], [6.214, 3.633, 19.366], [10.302, 3.354, 19.007], [8.979, 3.189, 15.119], [4.32, 6.21, 19.784], [7.632, 0.55, 21.865], [0.63, 5.802, 21.863], [5.211, 2.101, 18.599], [3.859, 0.268, 17.529], [7.631, 1.923, 23.335], [0.632, 0.552, 21.866], [2.055, 4.838, 17.9], [7.633, 5.799, 21.863], [9.384, 7.207, 21.381], [5.881, 8.465, 22.962], [2.382, 9.936, 21.575], [6.583, 1.236, 14.795], [1.799, 2.688, 13.853], [7.71, 8.393, 19.498], [7.933, 7.216, 11.864], [6.732, 0.337, 17.04], [7.786, 9.25, 15.218], [3.348, 2.853, 15.46], [8.436, 8.7, 13.254], [5.232, 8.749, 18.445], [8.652, 7.378, 16.361], [-0.01, 8.796, 14.293], [9.071, 6.433, 18.318], [0.99, 0.743, 14.489], [5.147, 2.962, 14.24], [2.276, 6.719, 14.616], [0.494, 10.304, 16.408], [3.74, 6.798, 16.932], [3.349, 2.579, 17.494], [5.558, 6.377, 12.416]]}, "run_times": ["melt and quench of 2 cells with the learned potential PET-MAD, 64 runs (163 atoms): 2,283 to 5,986 s each on 4 vCPUs (AMD EPYC, Intel Xeon).", "r²SCAN relaxation in VASP, 127 runs (163 atoms): 1,312 to 5,011 s each on 16 vCPUs (AMD EPYC, Intel Xeon).", "HSE06 single point in VASP, 4 runs (163 atoms): 970 to 1,998 s each on 16 vCPUs (AMD EPYC)."]}